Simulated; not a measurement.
{"formula": "ZnInAlO4", "space_group": "Cmcm", "property": "Seebeck coefficient against doping and temperature", "of": {"carriers": "electrons"}, "method": {"name": "Boltzmann equation at a constant relaxation time, on HSE06's bands with spin–orbit coupling, as our own script fitted them to its levels and r²SCAN's", "program": "The DFT code and BoltzTraP2 26.3.1"}, "notes": ["BoltzTraP2 interpolated the bands from 209 k-points that symmetry leaves distinct, and misses further points near the edges by about 1 meV.", "Each mass is that of one parabolic band with as many electrons and the same conductivity or Seebeck coefficient.", "The values without an axis are for grains of all orientations side by side.", "While one sign of carrier conducts, the coefficient depends on how the relaxation time changes with energy, and not on its length. The second set of values has scattering in proportion to the density of states, which in doped crystals missed measurements by more, nearly always falling short, and sometimes had the wrong sign.", "The highest power factor is sought among the dopings of 10¹⁷ to 10²¹ per cm³ that give the coefficient the carriers' own sign, and leave the Fermi level within 0.5 eV of the gap.", "Doping only moves the Fermi level in the static crystal's bands, which is crude at 10²¹ per cm³. Phonon drag and polarons are left out, and whether the crystal can be so doped or so heated isn't calculated.", "The remaining notes are on the crystal's structure and ground state.", "The gap of an oxide of Zn, Cd, In or tetravalent Sn in r²SCAN is often half the real one."], "caution": "Some of these results are doubtful; see the notes after them.", "structure": {"cell": {"a": 5.771, "b": 8.797, "c": 6.348}, "sites": [["Zn", "4c", 0, 0.3353, 0.25], ["In", "4a", 0, 0, 0], ["Al", "4c", 0, 0.6494, 0.25], ["O", "8f", 0, 0.2409, 0.5213], ["O", "8g", 0.2355, 0.5143, 0.25]], "relaxed_in": "r²SCAN", "starting_structure": "a calculated one from the Alexandria database"}, "values": {"net_doping_per_cm3": [1e+18, 1e+19, 1e+20, 1e+21], "seebeck_coefficient_microvolt_per_K": {"300 K": [-336, -154, -42, null], "600 K": [-426, -234, -81, null], "900 K": [-479, -284, -114, null]}, "seebeck_coefficient_with_scattering_by_density_of_states_microvolt_per_K": {"300 K": [-288, -116, -24, null], "600 K": [-378, -189, -51, null], "900 K": [-429, -236, -76, null]}, "seebeck_coefficient_by_axis_microvolt_per_K": {"a": {"300 K": [-336, -154, -41, null], "600 K": [-426, -233, -80, null], "900 K": [-479, -284, -114, null]}, "b": {"300 K": [-336, -154, -42, null], "600 K": [-426, -234, -81, null], "900 K": [-479, -284, -114, null]}, "c": {"300 K": [-336, -154, -42, null], "600 K": [-426, -234, -81, null], "900 K": [-480, -285, -115, null]}}, "conductivity_over_relaxation_time_1e18_per_ohm_m_s": {"300 K": [0.095, 0.94, 8.7, null], "600 K": [0.092, 0.91, 8.6, null], "900 K": [0.09, 0.89, 8.5, null]}, "conductivity_over_relaxation_time_by_axis_1e18_per_ohm_m_s": {"a": {"300 K": [0.093, 0.92, 8.5, null], "600 K": [0.09, 0.89, 8.4, null], "900 K": [0.088, 0.87, 8.2, null]}, "b": {"300 K": [0.097, 0.96, 8.9, null], "600 K": [0.094, 0.94, 8.8, null], "900 K": [0.092, 0.91, 8.7, null]}, "c": {"300 K": [0.094, 0.94, 8.8, null], "600 K": [0.092, 0.91, 8.7, null], "900 K": [0.09, 0.89, 8.5, null]}}, "fermi_level_above_the_conduction_band_bottom_eV": {"300 K": [-0.03, 0.05, 0.25, null], "600 K": [-0.12, 0.01, 0.25, null], "900 K": [-0.24, -0.05, 0.23, null]}, "conductivity_mass_in_electron_masses": {"300 K": [0.3, 0.3, 0.32, null], "600 K": [0.31, 0.31, 0.33, null], "900 K": [0.31, 0.32, 0.33, null]}, "seebeck_mass_in_electron_masses": {"300 K": [0.29, 0.29, 0.3, null], "600 K": [0.3, 0.3, 0.3, null], "900 K": [0.3, 0.3, 0.31, null]}, "highest_power_factor_over_relaxation_time_1e10_W_per_m_K2_s": {"300 K": 2.3, "600 K": 6.2, "900 K": 11}, "doping_at_that_power_factor_per_cm3": {"300 K": 1e+19, "600 K": 4e+19, "900 K": 7e+19}, "seebeck_coefficient_at_that_power_factor_microvolt_per_K": {"300 K": -131, "600 K": -135, "900 K": -133}, "gap_of_these_bands_eV": 3.34}, "ground_state": {"method": "r²SCAN", "program": "dft", "energy_above_hull_meV_per_atom": 92, "magnetic_order": "none"}, "notes_on_the_results": {"notes": ["The bands are r²SCAN's, corrected by a fit to HSE06's own levels at 42 k-points. Near the edges the fit misses a point that is left out of it by about 2 meV, on average.", "The bands have a gap of 3.34 eV, against a gap of 2.23 eV in r²SCAN with spin–orbit coupling.", "Within 0.3 eV of their bottom, the conduction bands have minima at Γ (one valley).", "A null Seebeck coefficient at one doping is where the Fermi level would lie over 0.5 eV beyond the gap, which wasn't calculated."], "on_the_method": {"known_error": "In our only tests with gaps over 1 eV in r²SCAN, on three oxides and TiCoSb, whose gaps reach 2.2 eV, it fell short of all 14 measured coefficients, typically by a third."}}, "run_times": {"this_property": ["r²SCAN+SOC single point with band energies, 6 runs (14 atoms, 60 k-points): from 8 s (bands at 12 k-points) to 22 s (bands at 77 k-points) on 16 vCPUs (AMD EPYC), summing to 80 s.", "Gaussian-process model of a hybrid's correction to the bands, 3 runs: 1 to 2 s each on 4 vCPUs (AMD EPYC), summing to 4 s.", "HSE06+SOC single point with band energies, 2 runs (14 atoms, 36 k-points, light settings): 85 s (bands at 18 k-points) and 88 s (bands at 12 k-points) on 16 vCPUs (AMD EPYC).", "BoltzTraP2, band interpolation and Boltzmann transport (14 atoms, 7 bands, 209 irreducible k-points): 5 s on 4 vCPUs (AMD EPYC).", "BoltzTraP2, band interpolation and search for valleys (14 atoms, 7 bands, 209 irreducible k-points): 2 s on 4 vCPUs (AMD EPYC).", "Together these used 68 vCPU-minutes."]}}